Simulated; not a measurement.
{"subject": "A step of wet etching: the Ge–Ge bond of Ge(GeH₃)₃–GeH₃, attacked in water by HF, with 3 further water molecules", "context": "The cluster is a free molecule that stands for one site of germanium, with no lattice to hold it. The etchant is met in dilute HF. Clusters and etchants are crossed systematically, so this needn't be a workable etch, and one step's rate isn't a film's etch rate.", "cluster_smiles": "[GeH3][Ge:1]([GeH3])([GeH3])[GeH3:2]", "etchant_smiles": "[FH:3]", "numbered_atoms": "1 is the centre, 2 leaves it, and 3 or an atom like it attacks. Protons on N, O, S and halogens are free to move, so the names are of the starting forms.", "total_charge": 0, "method": {"search": "A learned potential (OrbMol-v2), with a correction for the solvent that we fitted to DFT, searched at random for the complexes, intermediates and saddles, with protons passing directly or by way of the other molecules. It kept only paths on which the named etchant breaks the named bond, though a water may bind the centre too, and which leave the cluster's other bonds whole. So an attack by another of the molecules, on another bond or on a capping group may be faster. Most of that search ran on a quicker network that we taught to copy the potential, which then refined the lowest. All structures are closed shells, so no path by way of radicals, or of the solid's own electrons and holes, was searched.", "structures_and_vibrations": "B3LYP-D4 in PySCF, in a C-PCM continuum of water with SMD's radii (but at least 2 Å for metals), then converged the lowest candidates, followed each saddle downhill to both its ends by relaxations in short steps, and gave the vibrations, by differences of its forces. Its basis is def2-SVP on H to F, and def2-TZVP on heavier atoms without the main groups' f functions, with diffuse functions on N, chalcogens and halogens. Every structure, vibration and energy here is from DFT or beyond. ", "energies": "Final energies are single points by PySCF, in the def2-TZVPD basis with density fitting, in SMD's continuum of water at 25 °C, with SMD18's radii for Br and I and at least 2 Å for each metal. Elements past Kr have def2's scalar-relativistic core potentials, and there is no other relativity, no spin–orbit coupling and no counterpoise correction. The second continuum is C-PCM, with 1.2 times the van der Waals radii (1.32 Å for H, and at least 2.4 Å for metals) and no surface tensions. The values in a vacuum are on the same structures. There most ions with two or more negative charges don't bind their last electrons, which only the basis holds in.", "charges_and_bond_orders": "Charges, Wiberg's bond orders (both in intrinsic atomic orbitals) and frontier levels are ωB97M-V's in SMD. Atoms are numbered by their lines in that point's own structure, and angles are in degrees.", "free_energies": "A free energy adds to each method's energy the zero-point and thermal terms of a rigid rotor and harmonic oscillator, with Grimme's free-rotor entropy for soft modes, at 1 mol/L. Each state is the lowest arrangement that was found for it, with no symmetry number or entropy of conformers, so values are for one bond. Changes of conformer and of hydrogen bonds, the moves of protons away from an intermediate's centre or within the reactants' and products' complexes, and a metal's uptake of water are all taken to be fast.", "barriers_and_rates": "The barrier is the largest rise in free energy along the path, from the separate reactants, their complex, or any intermediate that is reached before that rise's top. B3LYP-D4, with estimated thermal terms, judges which minima off the path are so reached. But where such a minimum seemed deep enough to raise the barrier, and its way in lay within about 30 kJ/mol of that top, ωB97M-V at 25 °C settles it for all methods. Every method's barrier is along the path that is lowest by ωB97M-V, which needn't be its own lowest. Rates are Eyring's, with no tunnelling or recrossing. The continuum is that of pure water at 25 °C at every temperature, which is a rough stand-in for a hot or concentrated bath, and its own entropy is counted in the energy. Bringing molecules together costs a gas's entropy here, so a barrier from the separate reactants probably grows too fast with temperature, by roughly 15 kJ/mol in 100 K, and these rates give no reliable activation energy."}, "known_errors": "These calculations missed their check against measurements, in every method. On 31 measured rates of molecules in water, ωB97M-V's barriers are 13 kJ/mol (17%) off on average, which is over a hundredfold in rate. It orders 49 of 53 clearly different pairs of molecules' rates rightly, but its differences are about as far off as the measured ones are large. Against 19 etch rates of Si, Ge and their compounds, each taken as one site's barrier, it's 27 kJ/mol (30%) off, and orders only 16 of 21 clear pairs rightly, so it doesn't predict selectivities. Its 22 activation energies are 30 kJ/mol (51%) too low on average. No molecule tested an oxidation, fluoride's attack on Si, or any bond of Si or Ge but Si–O, and nothing tested HfO₂, ZrO₂, a low-k film or any III–V compound but AlN. For bonds of Ge, ωB97M-V rightly makes SiGe slower than Si in TMAH, but with a barrier 40 kJ/mol (46%) too high. That of Ge in H₂O₂ is 57 (83%) too high, which wrongly makes it slower than Si there, though it really etches far faster. In our own tests, three new searches in place of the one, with an earlier and less thorough way of following them up, moved 102 barriers by 4 kJ/mol (6%) on average, 13 of them by over 10, and by at most 26. Converging and vibrating the structures again in a triple-zeta basis on every atom moved 21 smaller cases' barriers by 1.2 kJ/mol (1.4%) on average, and by at most 4. The forces leave out the grid's response. Adding it, on a finer grid, moved 34 structures' free energies by 0.3 kJ/mol on average (0.4% of a typical barrier), and by at most 3.", "separate_reactants": {"about": "The zero of every level is the cluster alone at 1 mol/L, and the etchant together with its waters at 1 mol/L, each in the continuum.", "cluster": {"centre": "Ge2", "centre's_charge": -0.1, "centre's_neighbours": [{"atoms": "Ge2–Ge5", "group": "GeH₃, which leaves", "length_ang": 2.438, "bond_order": 0.98, "charge": 0.29}, {"atoms": "Ge2–Ge1", "group": "GeH₃", "length_ang": 2.438, "bond_order": 0.98, "charge": 0.29, "angle_from_the_leaving_atom": 110}, {"atoms": "Ge2–Ge3", "group": "GeH₃", "length_ang": 2.438, "bond_order": 0.98, "charge": 0.29, "angle_from_the_leaving_atom": 110}, {"atoms": "Ge2–Ge4", "group": "GeH₃", "length_ang": 2.438, "bond_order": 0.98, "charge": 0.29, "angle_from_the_leaving_atom": 109}], "highest_filled_eV": -9.221, "lowest_empty_eV": 1.117}, "etchant_with_its_waters": {"molecules": "HF + 3 H₂O", "highest_filled_eV": -11.694}}, "mechanism": "direct: no adduct of the new group was found to lie on the path", "lowest_path_found": [{"point": "the reactants' complex", "molecules": "Ge₅H₁₂ + HF + 3 H₂O", "free_energy_at_25_C_kJ_per_mol": {"ωB97M-V": 27.2, "PBE0-D3(BJ)": 25.8, "r²SCAN-D4": 27.3, "LC-ωPBE-D3(BJ)": 25.6, "ωB97M-V in C-PCM": 46.4}, "energy_without_thermal_terms_by_ωB97M-V_kJ_per_mol": -25.5, "centre": "Ge2", "centre's_charge": -0.11, "centre's_neighbours": [{"atoms": "Ge2–Ge5", "group": "GeH₃, which leaves", "length_ang": 2.441, "bond_order": 0.98, "charge": 0.28}, {"atoms": "Ge2–Ge1", "group": "GeH₃", "length_ang": 2.438, "bond_order": 0.98, "charge": 0.29, "angle_from_the_leaving_atom": 110}, {"atoms": "Ge2–Ge3", "group": "GeH₃", "length_ang": 2.441, "bond_order": 0.98, "charge": 0.28, "angle_from_the_leaving_atom": 111}, {"atoms": "Ge2–Ge4", "group": "GeH₃", "length_ang": 2.441, "bond_order": 0.98, "charge": 0.29, "angle_from_the_leaving_atom": 108}]}, {"point": "saddle 1", "what": "Between the two ends of its descents, Ge2–F6 forms, Ge2–Ge5 breaks, H22 moves from F6 to O8, H23 moves from O7 to Ge5, H26 moves from O8 to O9 and H27 moves from O9 to O7.", "unstable_mode_per_cm": "424i", "that_mode_mostly_changes": ["Ge5–H23", "O7–H23"], "free_energy_at_25_C_kJ_per_mol": {"ωB97M-V": 175.0, "PBE0-D3(BJ)": 182.4, "r²SCAN-D4": 171.6, "LC-ωPBE-D3(BJ)": 188.6, "ωB97M-V in C-PCM": 193.1}, "energy_without_thermal_terms_by_ωB97M-V_kJ_per_mol": 129.0, "centre": "Ge2", "centre's_charge": 0.43, "centre's_neighbours": [{"atoms": "Ge2–Ge5", "group": "GeH₃, which leaves", "length_ang": 3.535, "bond_order": 0.07, "charge": -0.24}, {"atoms": "Ge2–Ge1", "group": "GeH₃", "length_ang": 2.455, "bond_order": 0.96, "charge": 0.29, "angle_from_the_leaving_atom": 81}, {"atoms": "Ge2–Ge3", "group": "GeH₃", "length_ang": 2.452, "bond_order": 0.96, "charge": 0.29, "angle_from_the_leaving_atom": 83}, {"atoms": "Ge2–Ge4", "group": "GeH₃", "length_ang": 2.456, "bond_order": 0.96, "charge": 0.28, "angle_from_the_leaving_atom": 82}, {"atoms": "Ge2–F6", "group": "F", "length_ang": 1.886, "bond_order": 0.51, "charge": -0.6, "hydrogen_bonds_accepted": 1, "angle_from_the_leaving_atom": 178}], "other_changing_bonds": [{"atoms": "Ge5–H23", "length_ang": 2.003, "bond_order": 0.38}, {"atoms": "O7–H23", "length_ang": 1.131, "bond_order": 0.51}, {"atoms": "O7–H27", "length_ang": 1.035, "bond_order": 0.64}, {"atoms": "O9–H27", "length_ang": 1.524, "bond_order": 0.19}]}, {"point": "the products' complex", "molecules": "Ge₄H₉F + GeH₄ + 3 H₂O", "free_energy_at_25_C_kJ_per_mol": {"ωB97M-V": 41.1, "PBE0-D3(BJ)": 62.5, "r²SCAN-D4": 53.5, "LC-ωPBE-D3(BJ)": 49.0, "ωB97M-V in C-PCM": 61.8}, "energy_without_thermal_terms_by_ωB97M-V_kJ_per_mol": 1.5, "centre": "Ge2", "centre's_charge": 0.46, "centre's_neighbours": [{"atoms": "Ge2–Ge5", "group": "GeH₄, which leaves", "length_ang": 4.063, "bond_order": 0, "charge": 0.39}, {"atoms": "Ge2–Ge1", "group": "GeH₃", "length_ang": 2.449, "bond_order": 0.96, "charge": 0.29}, {"atoms": "Ge2–Ge3", "group": "GeH₃", "length_ang": 2.451, "bond_order": 0.96, "charge": 0.29}, {"atoms": "Ge2–Ge4", "group": "GeH₃", "length_ang": 2.449, "bond_order": 0.96, "charge": 0.28}, {"atoms": "Ge2–F6", "group": "F", "length_ang": 1.871, "bond_order": 0.53, "charge": -0.57, "hydrogen_bonds_accepted": 2}]}], "barrier": {"at_25_C_kJ_per_mol": {"ωB97M-V": 175.0, "PBE0-D3(BJ)": 182.4, "r²SCAN-D4": 171.6, "LC-ωPBE-D3(BJ)": 188.6, "ωB97M-V in C-PCM": 193.1}, "range_over_the_methods_kJ_per_mol": 21.5, "that_range_as_percent_of_ωB97M-V's_barrier": 12, "by_ωB97M-V_it_runs": "from the separate reactants to saddle 1", "its_parts_by_ωB97M-V_kJ_per_mol": {"energy_in_a_vacuum": 161.9, "the_continuum": -32.8, "zero_point_energy": -6.1, "thermal_enthalpy": 1.3, "minus_T_times_entropy": 50.9}, "the_same_rise_by_the_structures'_B3LYP-D4_kJ_per_mol": 181.1}, "rates": [{"celsius": 25, "barrier_by_ωB97M-V_kJ_per_mol": 175.0, "log10_of_the_rate_per_second_with_1_mol_per_L_of_etchant": {"ωB97M-V": -17.9, "PBE0-D3(BJ)": -19.2, "r²SCAN-D4": -17.3, "LC-ωPBE-D3(BJ)": -20.2, "ωB97M-V in C-PCM": -21.0}, "log10_of_the_dilute_rate_constant_from_the_separate_reactants_by_ωB97M-V_L_per_mol_s": -17.9}, {"celsius": 80, "barrier_by_ωB97M-V_kJ_per_mol": 184.6, "log10_of_the_rate_per_second_with_1_mol_per_L_of_etchant": {"ωB97M-V": -14.4, "PBE0-D3(BJ)": -15.5, "r²SCAN-D4": -13.9, "LC-ωPBE-D3(BJ)": -16.4, "ωB97M-V in C-PCM": -17.1}}], "net_reaction": {"about": "That bond's reaction with the neutral reagent, between separate molecules in the continuum with no explicit water, each at 1 mol/L but for water, which is pure. Against eight measured equilibria, ωB97M-V's net reactions are 28 kJ/mol (109%) too favourable for the four in which HF replaces a borate's OH, and 6 (47%) off on average for the rest. Against the NBS tables (Wagman et al., J. Phys. Chem. Ref. Data 11, Suppl. 2, 1982), ωB97M-V in SMD hydrates a lone HF 14 kJ/mol (43%) too weakly, and a water 4 kJ/mol (16%) too strongly, which by itself makes the side with HF too high.", "smiles": "F + [GeH3][Ge]([GeH3])([GeH3])[GeH3] >> [F][Ge]([GeH3])([GeH3])[GeH3] + [GeH4]", "free_energy_at_25_C_kJ_per_mol": {"ωB97M-V": -11.3, "PBE0-D3(BJ)": 4.4, "r²SCAN-D4": -10.9, "LC-ωPBE-D3(BJ)": -2.8, "ωB97M-V in C-PCM": -5.8}, "energy_without_thermal_terms_by_ωB97M-V_kJ_per_mol": 2.6}, "other_saddles_or_held_points": {"about": "These are the structures' own B3LYP-D4 energies, with no thermal terms, above the reactants' complex. None is on the paths above.", "list": [{"between": ["the products' complex", "an intermediate with the bond broken and nothing in its place"], "is_a_saddle": true, "energy_kJ_per_mol": 146.1, "changing_bonds_ang": ["Ge–F 2.47"]}, {"between": ["the products' complex", "an intermediate with the bond broken and a new group on the centre"], "is_a_saddle": true, "energy_kJ_per_mol": 152.5, "changing_bonds_ang": ["Ge–H 2.14", "O–H 1.31", "O–H 1.13", "O–H 1.06"]}, {"between": ["the reactants' complex", "an intermediate with the bond broken and a new group on the centre"], "is_a_saddle": false, "energy_kJ_per_mol": 159.5, "changing_bonds_ang": ["Ge–Ge 4.00"]}, {"between": ["the reactants' complex", "an intermediate with the bond broken and nothing in its place"], "is_a_saddle": true, "energy_kJ_per_mol": 171.5, "changing_bonds_ang": ["Ge–Ge 2.74", "Ge–H 1.81", "F–H 1.44"]}]}, "starts_in_the_search": 8634, "series": ["Ge–GeH₃, with H or GeH₃ on the centre, in which what changes is the number of GeH₃ groups on the centre", "Ge–GeH₃, with OH or GeH₃ on the centre, in which what changes is the number of GeH₃ groups on the centre", "Ge–GeH₃, with F or GeH₃ on the centre, in which what changes is the number of GeH₃ groups on the centre", "Ge–GeH₃, with GeH₃ or OGeH₃ on the centre, in which what changes is the number of OGeH₃ groups on the centre", "Ge(GeH₃)₃–GeH₃ with each etchant"], "structures_ang": {"the separate cluster": ["Ge 1.900 -1.438 0.512", "Ge -0.003 -0.001 0.003", "Ge -2.070 -1.262 0.287", "Ge 0.167 0.778 -2.301", "Ge 0.001 1.920 1.503", "H 1.839 -1.941 1.971", "H 1.923 -2.671 -0.418", "H 3.230 -0.673 0.327", "H -2.196 -1.788 1.734", "H -2.112 -2.474 -0.669", "H -3.300 -0.376 -0.009", "H 0.114 -0.409 -3.287", "H -0.993 1.739 -2.645", "H 1.496 1.531 -2.528", "H 1.305 2.733 1.352", "H -1.187 2.859 1.193", "H -0.115 1.471 2.976"], "the reactants' complex": ["Ge 0.934 -1.878 2.149", "Ge 1.417 -0.939 -0.048", "Ge 1.129 1.485 0.011", "Ge 3.742 -1.413 -0.619", "Ge -0.013 -1.968 -1.737", "F -2.451 3.327 -0.853", "O -2.191 1.091 -1.720", "O -2.775 2.369 1.753", "O -2.512 -0.143 0.624", "H 1.132 -3.410 2.156", "H -0.529 -1.588 2.556", "H 1.855 -1.267 3.227", "H -0.004 1.904 0.968", "H 0.805 2.032 -1.396", "H 2.433 2.158 0.495", "H 4.000 -2.935 -0.670", "H 4.701 -0.799 0.425", "H 4.103 -0.823 -2.000", "H 0.602 -3.302 -2.214", "H -1.427 -2.263 -1.196", "H -0.152 -1.040 -2.964", "H -2.316 2.393 -1.255", "H -2.250 0.526 -0.896", "H -1.300 0.945 -2.078", "H -1.986 2.585 2.273", "H -2.648 2.843 0.905", "H -1.716 -0.585 0.960", "H -2.584 0.694 1.143"], "saddle 1": ["Ge 2.212 -0.513 -0.212", "Ge -0.148 -0.844 -0.798", "Ge -2.044 0.683 -0.510", "Ge -0.816 -3.206 -0.686", "Ge -0.412 -1.109 2.717", "F 0.046 -0.653 -2.664", "O 0.266 1.824 1.932", "O 0.486 2.049 -2.800", "O 1.174 2.755 -0.261", "H 2.451 0.296 1.068", "H 2.903 0.182 -1.404", "H 2.830 -1.917 -0.036", "H -1.644 2.134 -0.202", "H -2.809 0.652 -1.852", "H -2.969 0.157 0.602", "H -0.472 -3.863 -2.040", "H -2.330 -3.347 -0.435", "H -0.049 -3.938 0.431", "H -0.872 -0.923 4.220", "H 0.702 -2.205 2.942", "H -1.582 -2.051 2.238", "H 0.320 1.087 -2.885", "H 0.042 0.720 2.039", "H -0.583 2.284 2.065", "H -0.355 2.469 -3.038", "H 0.895 2.447 -1.163", "H 0.615 2.103 0.998", "H 2.143 2.726 -0.266"], "the products' complex": ["Ge -0.602 1.627 -2.164", "Ge -0.741 0.266 -0.132", "Ge -2.983 -0.441 0.563", "Ge 1.039 -1.377 0.227", "Ge -1.023 -2.270 -3.294", "F -0.344 1.556 1.164", "O 0.628 0.680 3.601", "O 2.310 2.502 0.712", "O 3.233 0.685 2.658", "H 0.827 1.598 -2.734", "H -0.980 3.076 -1.797", "H -1.587 1.092 -3.218", "H -3.348 0.314 1.856", "H -4.013 -0.111 -0.532", "H -2.997 -1.957 0.835", "H 2.383 -0.827 -0.283", "H 1.148 -1.695 1.730", "H 0.690 -2.666 -0.538", "H -1.887 -1.877 -2.083", "H -1.818 -2.019 -4.588", "H -0.658 -3.762 -3.193", "H 0.259 -1.423 -3.304", "H 0.199 1.020 2.789", "H 0.480 1.367 4.269", "H 1.360 2.307 0.804", "H 2.727 1.882 1.350", "H 3.365 -0.177 2.236", "H 2.334 0.629 3.065"]}, "run_times": ["search by a learned potential (OrbMol-v2) plus a model of solvation (28 atoms): 697 s on 32 vCPUs (AMD EPYC).", "convergence of saddles, with the descents to their ends, by B3LYP-D4 in C-PCM water, in PySCF, 5 runs (28 atoms): 970 to 1,729 s each on 16 vCPUs (AMD EPYC, Intel Xeon).", "relaxation of the lowest candidates by B3LYP-D4 in C-PCM water, in PySCF, 2 runs (28 atoms): 739 to 950 s each on 16 vCPUs (AMD EPYC).", "vibrations by B3LYP-D4 in C-PCM water, in PySCF, 3 runs (28 atoms): 804 to 1,074 s each on 32 vCPUs (AMD EPYC).", "search by a learned potential (OrbMol-v2) plus a model of solvation, 3 runs (11 to 17 atoms): 25 to 238 s each on 16 vCPUs (AMD EPYC).", "relaxation of the lowest candidates by B3LYP-D4 in C-PCM water, in PySCF, 2 runs (14 to 17 atoms): 65 to 110 s each on 8 vCPUs (AMD EPYC).", "vibrations by B3LYP-D4 in C-PCM water, in PySCF, 2 runs (14 to 17 atoms): 234 to 482 s each on 16 vCPUs (AMD EPYC, Intel Xeon).", "relaxation of the lowest candidates by B3LYP-D4 in C-PCM water, in PySCF, 3 runs (2 to 11 atoms): 12 to 117 s each on 4 vCPUs (AMD EPYC).", "vibrations by B3LYP-D4 in C-PCM water, in PySCF, 3 runs (2 to 11 atoms): 7 to 113 s each on 4 vCPUs (AMD EPYC).", "search by a learned potential (OrbMol-v2) plus a model of solvation, 2 runs (2 to 5 atoms): 11 to 15 s each on 4 vCPUs (AMD EPYC).", "def2-TZVPD single points in PySCF, in four functionals in SMD water, and in ωB97M-V also in C-PCM and a vacuum, 3 runs (28 atoms): 575 to 960 s each on 8 vCPUs (AMD EPYC).", "def2-TZVPD single points in PySCF, in four functionals in SMD water, and in ωB97M-V also in C-PCM and a vacuum, 5 runs (2 to 17 atoms): 11 to 311 s each on 4 vCPUs (AMD EPYC)."]}